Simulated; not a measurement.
{"material": "amorphous SiO₂/largely crystalline HfO₂ with an oxide layer of 75% Mg and 25% Ca", "family": "dipole layers between amorphous silica and largely crystalline hafnia", "design": {"dopant": "Mg", "codopant": "Ca", "share": 25}, "added_cations_1e14_per_cm2": {"Ca": 1.81, "Mg": 5.44}, "method": "Learned potentials made this structure. NEP89 quenched the two films, and PET-MAD relaxed them, and then, with every mass set to 25 u, melted the middle of the stack at 5000 K, held it at 3200 K for 4.5 ps, cooled it to 1400 K in 9 ps and then to 100 K, and relaxed it. r²SCAN at 500 eV (PAW, Γ point, dipole correction) then relaxed it for up to 12 steps, towards 0.12 eV/Å. Atoms tagged 0 stayed where the potentials put them, and those tagged 2 moved as one body. The undoped stacks' and crystalline oxides' values were calculated beforehand in the DFT code, with the same PAW files. A threshold shift is the vacuum step of a blank, which is the same stack with a layer of HfO₂, less this stack's.", "check_against_measurements": "This method missed its check: for six elements, differences between mean shifts were 0.32 V off, where 0.25 was allowed and predicting no change gives 0.44. That supports a large change's direction, and not its size. The other quantities are unchecked. No measured shift was compared for Ca.", "limits": "There is no silicon channel, gate metal or fixed charge, and the layer was put at the interface by hand. The potentials have no explicit long-range electrostatics. PET-MAD's energies favour large dipoles more than r²SCAN's do, so it probably exaggerates differences between layers. The slab's free faces can set its gap. The melt's height is fixed by an assumed volume for each oxide, which the added thickness mostly repeats.", "note": "This is one small glass. Its step scatters from glass to glass by 0.6 to 1.2 V, depending on the layer, so only the mean of many is a prediction. A state's shares are as the DFT code divides it among the atoms, and another division would give other shares.", "zero_of_the_shifts": "The blank only adds HfO₂ to HfO₂, which should shift nothing, yet its vacuum step lies 0.26 ± 0.05 V from that of the stack with no layer, for an unknown cause. So the zero of these shifts is unsure by about that much, and those from the blank were mostly more negative than the measured ones.", "threshold_shift_of_all_cells_V": {"mean": -0.391, "standard_error": 0.074, "cells": 128, "mean_from_the_stack_with_no_layer": -0.126}, "r2SCAN": {"vacuum_step_hafnia_less_silica_eV": -0.542, "slab_gap_eV": 4.472, "highest_filled_state_shares": {"O": 0.95, "Si": 0.0, "Hf": 0.05, "Mg": 0.0, "Ca": 0.0}, "lowest_empty_state_shares": {"O": 0.54, "Si": 0.04, "Hf": 0.33, "Mg": 0.08, "Ca": 0.01}, "threshold_shift_V": -1.085, "largest_force_left_eV_per_angstrom": 0.043, "dopants": {"Ca": {"effective_coordination_number": 4.79, "oxygen_bond_angstrom": 2.337, "share_of_its_oxygens_on_Si": 0.67, "share_of_its_oxygens_on_Hf": 0.33}, "Mg": {"effective_coordination_number": 4.06, "oxygen_bond_angstrom": 1.987, "share_of_its_oxygens_on_Si": 0.38, "share_of_its_oxygens_on_Hf": 0.67}}, "Si_O_Si_bridges": 42, "oxygens_on_one_Si": 12, "O_O_bonds": 0}, "structure_from_the_learned_potentials": {"cell_angstrom": [10.5, 10.5, 28.0], "elements": "O O O Si O Si Si Si O O O O O O Si O Si Si O O O O O O Si O Si O O Si Si Si O Si O O O Si Si O O O O O O O O Si O O O Si O Si O O O O O O Si O Si O Si O Si O Si O Si O O O O O O O Hf O O O O O O Hf Hf Hf O Hf O Hf O O Hf O O O O O O O O O O Hf O O Hf O O O O Hf O Hf Hf O O O O Hf O Hf O O Hf O O O Hf Hf O O Hf Hf Hf Hf O Hf Hf O O Hf O Mg O O O Mg Ca O Ca O Mg Mg Mg Mg O O", "tags": "1010001111111110011110001100010101011111001110111010111000000010011100001121121121221222111112221212112112221122111122222121122111112122222122211111111111111111", "positions_angstrom": [[5.71, 7.597, 11.354], [4.009, 0.845, 5.649], [1.348, 10.085, 11.963], [4.506, 9.771, 5.764], [3.148, 3.468, 6.116], [2.521, 4.906, 6.713], [3.412, 4.762, 9.634], [9.329, 2.971, 9.109], [5.23, 10.141, 12.335], [10.076, 5.634, 10.349], [9.815, 1.108, 11.626], [4.004, 7.384, 15.452], [2.084, 5.311, 10.378], [8.846, 6.493, 12.419], [5.745, 1.142, 11.948], [4.399, 2.02, 8.009], [7.486, 9.611, 5.955], [3.851, 1.746, 9.557], [5.489, 2.216, 13.107], [2.817, 0.484, 9.866], [9.59, 9.393, 13.278], [7.993, 0.663, 5.814], [10.472, 0.589, 6.198], [8.596, 8.468, 5.541], [5.045, 9.054, 11.15], [7.457, 6.096, 10.194], [9.773, 7.464, 6.097], [3.448, 8.718, 5.052], [9.188, 4.302, 8.226], [2.194, 9.655, 10.646], [3.411, 1.947, 6.711], [8.889, 6.635, 10.811], [0.634, 7.739, 5.207], [0.692, 4.523, 10.698], [2.069, 1.305, 7.37], [3.47, 8.774, 11.087], [2.224, 5.694, 13.745], [10.49, 0.113, 12.736], [1.511, 4.254, 13.691], [8.287, 2.895, 10.33], [2.666, 6.396, 6.004], [0.243, 10.16, 8.594], [9.288, 8.099, 10.113], [3.211, 3.183, 9.921], [2.606, 3.028, 13.73], [9.349, 5.873, 6.024], [5.678, 9.694, 9.772], [2.662, 8.155, 15.954], [1.358, 8.465, 9.874], [8.902, 1.745, 8.092], [5.092, 1.643, 10.569], [9.834, 4.478, 6.738], [4.821, 5.374, 10.193], [8.486, 2.018, 11.675], [0.316, 3.189, 9.799], [1.863, 9.152, 6.893], [10.144, 7.732, 7.674], [6.03, 9.548, 5.182], [9.42, 3.087, 5.932], [0.948, 4.583, 6.886], [9.185, 1.55, 6.492], [3.348, 5.159, 8.07], [5.916, 6.58, 10.082], [7.209, 9.273, 7.518], [2.166, 7.961, 5.778], [7.316, 0.928, 11.762], [10.452, 8.583, 9.048], [8.448, 3.029, 12.927], [1.078, 0.036, 7.254], [4.611, 9.432, 7.361], [5.838, 8.989, 8.316], [5.655, 7.423, 8.704], [0.289, 1.038, 14.033], [3.469, 2.968, 17.868], [1.741, 4.378, 22.895], [0.619, 2.532, 17.235], [3.368, 5.713, 18.287], [4.18, 0.869, 22.945], [9.762, 0.903, 17.516], [10.31, 5.908, 17.495], [1.776, 2.631, 20.938], [0.61, 9.895, 17.151], [1.74, 0.878, 22.891], [6.993, 7.872, 22.896], [8.628, 9.725, 16.936], [5.618, 4.372, 21.422], [0.369, 4.375, 21.42], [8.286, 6.121, 22.52], [2.941, 0.705, 18.789], [7.122, 2.655, 18.812], [5.784, 0.949, 19.334], [1.514, 6.122, 18.724], [4.413, 4.458, 15.515], [4.183, 4.371, 22.946], [5.617, 0.87, 21.423], [9.43, 0.874, 22.947], [4.01, 1.19, 15.652], [1.778, 9.623, 20.937], [9.239, 7.515, 15.459], [9.433, 4.373, 22.945], [1.658, 7.35, 16.94], [0.669, 7.936, 19.241], [9.749, 2.626, 21.13], [0.405, 3.99, 14.864], [8.89, 2.216, 16.214], [8.284, 9.621, 22.521], [9.754, 9.626, 21.132], [4.501, 2.621, 21.132], [7.201, 9.568, 18.682], [5.89, 4.436, 19.281], [7.028, 6.124, 20.936], [9.752, 6.123, 21.126], [6.316, 5.999, 17.076], [4.696, 4.524, 17.519], [6.056, 7.842, 19.29], [9.695, 4.168, 16.682], [8.283, 2.623, 22.522], [4.502, 9.62, 21.129], [7.029, 9.617, 20.939], [6.992, 4.375, 22.892], [1.742, 7.872, 22.889], [4.524, 0.975, 17.664], [1.778, 6.12, 20.933], [10.078, 8.051, 17.221], [0.863, 4.296, 19.313], [4.503, 6.121, 21.129], [0.366, 0.876, 21.422], [5.885, 2.634, 17.264], [0.424, 0.93, 19.306], [8.325, 4.241, 18.307], [1.801, 2.464, 18.856], [4.321, 2.742, 14.572], [9.434, 7.871, 22.942], [8.261, 0.953, 18.846], [0.369, 7.872, 21.417], [5.621, 7.87, 21.422], [3.033, 6.12, 22.518], [3.032, 2.622, 22.521], [4.182, 7.87, 22.946], [7.233, 6.202, 18.875], [3.034, 9.619, 22.52], [7.026, 2.621, 20.939], [6.989, 0.872, 22.892], [7.232, 6.527, 15.346], [6.735, 8.413, 14.986], [1.669, 9.737, 18.921], [3.346, 9.441, 16.728], [8.466, 4.876, 15.244], [6.223, 5.721, 13.873], [9.62, 2.528, 14.385], [1.893, 0.348, 15.418], [0.67, 4.122, 12.27], [0.284, 7.385, 13.633], [8.459, 7.754, 18.494], [5.148, 8.908, 15.905], [8.439, 9.272, 14.889], [7.907, 4.872, 13.184], [4.179, 5.959, 14.211], [5.902, 9.979, 17.294], [1.757, 8.7, 14.732]]}, "structure_after_r2SCAN": {"cell_angstrom": [10.5, 10.5, 28.0], "elements": "O O O Si O Si Si Si O O O O O O Si O Si Si O O O O O O Si O Si O O Si Si Si O Si O O O Si Si O O O O O O O O Si O O O Si O Si O O O O O O Si O Si O Si O Si O Si O Si O O O O O O O Hf O O O O O O Hf Hf Hf O Hf O Hf O O Hf O O O O O O O O O O Hf O O Hf O O O O Hf O Hf Hf O O O O Hf O Hf O O Hf O O O Hf Hf O O Hf Hf Hf Hf O Hf Hf O O Hf O Mg O O O Mg Ca O Ca O Mg Mg Mg Mg O O", "tags": "1010001111111110011110001100010101011111001110111010111000000010011100001121121121221222111112221212112112221122111122222121122111112122222122211111111111111111", "positions_angstrom": [[5.752, 7.65, 11.369], [4.009, 0.845, 5.649], [1.381, 10.108, 11.856], [4.506, 9.771, 5.764], [3.148, 3.468, 6.116], [2.521, 4.906, 6.713], [3.452, 4.789, 9.638], [9.348, 2.975, 9.107], [5.279, 10.231, 12.313], [10.082, 5.632, 10.35], [9.911, 1.234, 11.554], [4.166, 7.661, 15.289], [2.105, 5.349, 10.322], [8.955, 6.614, 12.429], [5.841, 1.219, 11.925], [4.399, 2.02, 8.009], [7.486, 9.611, 5.955], [3.921, 1.776, 9.567], [5.607, 2.356, 13.022], [2.904, 0.505, 9.841], [9.689, 9.622, 13.272], [7.993, 0.663, 5.814], [10.472, 0.589, 6.198], [8.596, 8.468, 5.541], [5.098, 9.113, 11.156], [7.498, 6.164, 10.224], [9.773, 7.464, 6.097], [3.448, 8.718, 5.052], [9.188, 4.302, 8.226], [2.267, 9.667, 10.584], [3.411, 1.947, 6.711], [8.949, 6.684, 10.821], [0.634, 7.739, 5.207], [0.731, 4.547, 10.664], [2.069, 1.305, 7.37], [3.529, 8.803, 11.083], [2.394, 5.932, 13.534], [10.622, 0.277, 12.67], [1.715, 4.48, 13.586], [8.305, 2.945, 10.325], [2.666, 6.396, 6.004], [0.243, 10.16, 8.594], [9.378, 8.129, 10.124], [3.285, 3.211, 9.958], [2.84, 3.288, 13.672], [9.349, 5.873, 6.024], [5.722, 9.716, 9.759], [2.83, 8.431, 15.797], [1.467, 8.47, 9.775], [8.902, 1.745, 8.092], [5.208, 1.676, 10.519], [9.834, 4.478, 6.738], [4.856, 5.412, 10.203], [8.56, 2.099, 11.682], [0.35, 3.212, 9.765], [1.863, 9.152, 6.893], [10.144, 7.732, 7.674], [6.03, 9.548, 5.182], [9.42, 3.087, 5.932], [0.948, 4.583, 6.886], [9.185, 1.55, 6.492], [3.348, 5.159, 8.07], [5.949, 6.62, 10.104], [7.209, 9.273, 7.518], [2.166, 7.961, 5.778], [7.417, 0.981, 11.807], [10.511, 8.583, 9.034], [8.571, 3.132, 12.917], [1.078, 0.036, 7.254], [4.611, 9.432, 7.361], [5.838, 8.989, 8.316], [5.655, 7.423, 8.704], [0.531, 1.259, 13.89], [3.726, 3.359, 17.857], [2.005, 4.764, 22.803], [0.834, 2.913, 17.166], [3.613, 6.131, 18.181], [4.443, 1.255, 22.852], [9.993, 1.251, 17.434], [10.504, 6.241, 17.424], [2.04, 3.018, 20.846], [0.814, 10.231, 17.046], [2.003, 1.264, 22.799], [7.256, 8.259, 22.803], [8.819, 10.07, 16.874], [5.881, 4.759, 21.329], [0.633, 4.761, 21.327], [8.549, 6.508, 22.427], [3.158, 1.064, 18.641], [7.348, 3.039, 18.721], [6.024, 1.329, 19.239], [1.749, 6.488, 18.626], [4.545, 4.782, 15.444], [4.446, 4.757, 22.853], [5.881, 1.257, 21.33], [9.694, 1.26, 22.855], [4.197, 1.543, 15.606], [2.042, 10.009, 20.845], [9.397, 7.818, 15.408], [9.697, 4.759, 22.853], [1.829, 7.637, 16.794], [0.922, 8.303, 19.133], [10.012, 3.012, 21.037], [0.638, 4.285, 14.79], [9.145, 2.52, 16.094], [8.547, 10.007, 22.428], [10.017, 10.012, 21.039], [4.764, 3.007, 21.04], [7.42, 9.948, 18.583], [6.128, 4.822, 19.183], [7.291, 6.51, 20.844], [10.015, 6.51, 21.034], [6.549, 6.363, 16.964], [4.912, 4.918, 17.425], [6.284, 8.219, 19.184], [9.916, 4.498, 16.592], [8.546, 3.009, 22.43], [4.766, 10.006, 21.037], [7.292, 10.004, 20.846], [7.256, 4.761, 22.8], [2.005, 8.258, 22.797], [4.773, 1.377, 17.591], [2.042, 6.506, 20.841], [10.285, 8.374, 17.132], [1.114, 4.672, 19.227], [4.766, 6.507, 21.037], [0.63, 1.263, 21.33], [6.124, 3.013, 17.151], [0.668, 1.293, 19.21], [8.554, 4.578, 18.198], [2.031, 2.84, 18.768], [4.56, 3.056, 14.515], [9.697, 8.258, 22.85], [8.488, 1.335, 18.746], [0.633, 8.258, 21.325], [5.884, 8.257, 21.33], [3.297, 6.506, 22.425], [3.296, 3.009, 22.428], [4.446, 8.256, 22.854], [7.455, 6.59, 18.782], [3.297, 10.006, 22.427], [7.289, 3.008, 20.847], [7.253, 1.258, 22.8], [7.421, 6.808, 15.2], [6.888, 8.689, 14.9], [1.902, 10.101, 18.816], [3.514, 9.702, 16.576], [8.672, 5.164, 15.145], [6.37, 5.902, 13.798], [9.906, 2.774, 14.285], [2.127, 0.626, 15.315], [0.802, 4.16, 12.236], [0.403, 7.623, 13.586], [8.697, 8.125, 18.45], [5.32, 9.162, 15.876], [8.571, 9.586, 14.876], [8.034, 4.98, 13.183], [4.336, 6.231, 14.064], [6.09, 10.324, 17.203], [1.902, 8.978, 14.592]]}, "run_times": ["melt and quench of 2 cells with the learned potential PET-MAD, 64 runs (160 atoms): 2,763 to 6,867 s each on 4 vCPUs (AMD EPYC).", "r²SCAN relaxation, 128 runs (160 atoms): 96 to 1,149 s each on 16 vCPUs (AMD EPYC, Intel Xeon).", "HSE06 single point, 4 runs (160 atoms): 396 to 776 s each on 16 vCPUs (AMD EPYC, Intel Xeon)."]}